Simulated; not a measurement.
{"formula": "Ag2ZnF4", "space_group": "Pbam", "property": "elastic stiffness", "method": {"name": "r²SCAN, from the stresses under strains of about 1% with the atoms relaxed, at 0 K", "program": "dft", "known_error": "In our tests of r²SCAN on semiconductors and insulators without moments, the bulk modulus was typically 6% from the measured one (167 crystals), and the shear modulus 4%, mostly too high (57)."}, "notes": ["The constants are the independent ones, in Voigt's notation, with x along a and y in the plane of a and b.", "The first three moduli are a polycrystal's, as Hill's means of Reuss's and Voigt's bounds, and they give the sound speeds and the Debye temperature. The hydrostatic bulk modulus is a single crystal's, in the limit of zero pressure. The minimum conductivity is Cahill's estimate of what vibrations alone would carry in the same solid fully disordered, at high temperature, and isn't the crystal's.", "An elastically stable crystal can still have unstable vibrations.", "The remaining notes are on the crystal's structure and ground state.", "r²SCAN puts Cu's and Ag's filled d levels too high, so such a compound's gap is typically 1 to 2 eV too narrow, and can close."], "caution": "Some of these results are doubtful; see the notes after them.", "values": {"bulk_modulus_GPa": 68.8, "shear_modulus_GPa": 18.6, "young_modulus_GPa": 51.2, "poisson_ratio": 0.38, "elastically_stable": true, "elastic_constants_GPa": {"C11": 166, "C12": 72.4, "C13": 73.0, "C22": 66.2, "C23": 45.0, "C33": 99.8, "C44": 18.0, "C55": 14.1, "C66": 19.5}, "density_g_per_cm3": 6.46, "hydrostatic_bulk_modulus_GPa": 58.4, "bulk_modulus_bounds_GPa": [58.4, 79.2], "shear_modulus_bounds_GPa": [17.4, 19.8], "universal_anisotropy_index": 1.0, "bulk_over_shear_modulus": 3.7, "young_moduli_along_x_y_z_GPa": [78.6, 32.1, 62.7], "linear_compressibilities_along_x_y_z_per_TPa": [-2.59, 14.2, 5.52], "longitudinal_sound_speed_km_per_s": 3.81, "transverse_sound_speed_km_per_s": 1.7, "mean_sound_speed_km_per_s": 1.92, "debye_temperature_K": 242, "minimum_lattice_thermal_conductivity_W_per_m_K": 0.72}, "structure": {"cell": {"a": 6.201, "b": 9.509, "c": 3.115}, "sites": [["Ag", "4g", 0.0485, 0.343, 0], ["Zn", "2b", 0, 0, 0.5], ["F", "4g", 0.1947, 0.0622, 0], ["F", "4h", 0.15, 0.8157, 0.5]], "relaxed_in": "r²SCAN", "starting_structure": "a calculated one from the Open Quantum Materials Database"}, "ground_state": {"method": "r²SCAN", "program": "dft", "energy_above_hull_meV_per_atom": 0, "magnetic_order": "none"}, "notes_on_the_results": {"notes": ["The crystal is so anisotropic that its polycrystal's bulk modulus, and what follows from that, is only a rough guide."]}, "run_times": {"this_property": ["r²SCAN relaxation in a fixed cell for the elastic constants, 7 runs (14 atoms, 135 k-points): from 10 s (1 step) to 18 s (3 steps) on 16 vCPUs (AMD EPYC), summing to 1.7 min."]}}